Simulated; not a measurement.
{"formula": "Mn3RhAl4", "space_group": "P2/m", "property": "electric field gradients and quadrupole couplings", "method": {"name": "r²SCAN", "program": "dft", "known_error": "In our tests on 74 crystals, none a known magnet or with a U, 83 quadrupole couplings lay typically 10% from the measured ones, but small ones can be far off, and in four salts with nearly degenerate d orbitals Fe's Mössbauer splittings were mostly 1.6 to 3 times too large."}, "notes": ["The gradients are for atoms at rest. Vzz is the tensor's principal value of largest size. A coupling is the size of eQVzz/h, for the isotope's tabulated quadrupole moment Q (Stone, IAEA, INDC(NDS)-0833, 2021). A site's number counts its element's sites in the structure's order.", "The gradients are those of the magnetic state, whose order, uneven filling of the orbitals or slight distortion can give a site a gradient or an asymmetry that the structure's symmetry forbids. Where it makes a site's atoms differ, the largest is given. An NQR line leaves out the hyperfine field of that order, which would split it.", "The remaining notes are on the crystal's structure and ground state.", "r²SCAN can give a metal moments that are too large, or that the real one lacks, and can choose the wrong order.", "r²SCAN's large moments on Mn made several metals' volumes over 5% too large in our tests."], "caution": "Some of these results are doubtful; see the notes after them.", "structure": {"cell": {"a": 4.385, "b": 2.874, "c": 8.743, "beta": 97.23}, "sites": [["Mn", "1a", 0, 0, 0], ["Mn", "2m", 0.4533, 0, 0.2453], ["Rh", "1c", 0, 0, 0.5], ["Al", "1e", 0.5, 0.5, 0], ["Al", "1h", 0.5, 0.5, 0.5], ["Al", "2n", 0.0414, 0.5, 0.743]], "relaxed_in": "r²SCAN", "starting_structure": "a calculated one from the Alexandria database"}, "values": {"sites": {"Mn1": {"Vzz_1e21_V_per_m2": 4.65, "asymmetry": 0.56, "isotope": "55Mn", "quadrupole_coupling_size_MHz": 37.1, "highest_NQR_line_MHz": 10.6}, "Mn2": {"Vzz_1e21_V_per_m2": 3.8, "asymmetry": 0.54, "isotope": "55Mn", "quadrupole_coupling_size_MHz": 30.3, "highest_NQR_line_MHz": 8.65}, "Rh": {"Vzz_1e21_V_per_m2": -3.8, "asymmetry": 0.93}, "Al1": {"Vzz_1e21_V_per_m2": -0.78, "asymmetry": 0.03, "Vzz_axis": "at 46° to its shortest bond (to Mn)", "isotope": "27Al", "quadrupole_coupling_size_MHz": 2.76, "highest_NQR_line_MHz": 0.829}, "Al2": {"Vzz_1e21_V_per_m2": -0.2, "asymmetry": 0.67, "Vzz_axis": "at 39° to its shortest bond (to Rh)", "isotope": "27Al", "quadrupole_coupling_size_MHz": 0.706, "highest_NQR_line_MHz": 0.197}, "Al3": {"Vzz_1e21_V_per_m2": -0.41, "asymmetry": 0.58, "Vzz_axis": "at 50° to its shortest bond (to Rh)", "isotope": "27Al", "quadrupole_coupling_size_MHz": 1.44, "highest_NQR_line_MHz": 0.407}}}, "ground_state": {"method": "r²SCAN", "program": "dft", "energy_above_hull_meV_per_atom": 44, "magnetic_order": "antiferromagnetic"}, "notes_on_the_results": {"notes": ["By Löwdin's projections, Al1's p orbital along the axis of Vzz holds 0.92 electrons, and the two across it 0.82 each on average; Al2's p orbital along the axis of Vzz holds 0.77 electrons, and the two across it 0.80 each on average; Al3's p orbital along the axis of Vzz holds 0.85 electrons, and the two across it 0.80 each on average. These counts move charge from anions to cations, so they compare only between sites with like neighbours, and to about 0.03 electron. In our tests an imbalance of under 0.2 electron followed the gradient poorly.", "At Mn1, Mn2 and Rh, a coarser mesh of k-points may change the gradient by up to a quarter, or by 0.04 × 10²¹ V/m² where it is small.", "Where the asymmetry is near 1, Vzz's sign and axis say little.", "The remaining notes are on the crystal's structure and ground state.", "The crystal's relaxation began in space group Pmmm with 8 atoms in the primitive cell, and didn't keep that symmetry.", "Against the structure on which the magnetic orders were first compared, the lowest one's relaxation strains the crystal by up to 6.7% and shifts atoms by up to 0.20 Å."]}, "run_times": {"this_property": ["r²SCAN single point with electric field gradients, 2 runs (16 atoms, spin-polarised): 34 s (420 k-points) and 70 s (864 k-points) on 16 vCPUs (AMD EPYC).", "r²SCAN single point (16 atoms, 384 k-points, spin-polarised): 37 s on 16 vCPUs (AMD EPYC).", "Together these used 38 vCPU-minutes."]}}